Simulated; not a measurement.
{"formula": "Mg2ZnAl2", "space_group": "C2/c", "property": "orbital make-up of the electronic states", "method": {"name": "r²SCAN, with Löwdin's projections of the states", "program": "our DFT code", "known_error": "In our tests on 61 crystals, our DFT code and VASP agreed within 0.05 eV on a centre and 1 point on a share nine times in ten, but another choice of orbitals often changes a share by 10 to 60% of itself, and typically moves a centre by 0.1 eV, or by 0.3 for an early metal's d and 0.7 for a metal's p."}, "notes": ["Our DFT code projects the states on free atoms' orbitals, made orthogonal by Löwdin's method, and our own script averages over energy, so counts and shares are approximate.", "A shell's centre is the mean energy of the middle 80% of its filled states, over all its element's atoms, and its marks are the means around their 10% and 90% points. Its count includes its share of the bonds, so a formally empty shell has one too.", "In our tests against measurement (in arXiv:1505.05245 and arXiv:2007.11150), r²SCAN put the d states of Zn and Cd 1.6 to 3.2 eV too high.", "Energies are from the Fermi level, and states are counted down to −17 eV. A shell may have gaps between its marks, so its centre is a mean and needn't be a level. Weight in a distant band can pull a mark far out, and the centre too.", "Densities of states are of both spins, and are converged to about 5%, except beside narrow peaks and in dips. Those at the Fermi level are averaged over about 0.1 eV, so beside a steep edge they take in its tail."], "caution": "Some of these results are doubtful; see the notes after them.", "structure": {"cell": {"a": 11.073, "b": 7.106, "c": 4.925, "beta": 95.09}, "sites": [["Mg", "8f", 0.0999, 0.1669, 0.0245], ["Zn", "4e", 0, 0.5065, 0.25], ["Al", "8f", 0.2002, 0.4131, 0.5327]], "relaxed_in": "r²SCAN", "starting_structure": "a calculated one from the Alexandria database"}, "values": {"filled_shells": {"Zn 3d": {"electrons_per_atom": 9.9, "centre_eV": -8.28, "lower_mark_eV": -8.8, "upper_mark_eV": -7.8}, "Al 3p": {"electrons_per_atom": 2.9, "centre_eV": -3.49, "lower_mark_eV": -7.3, "upper_mark_eV": -0.8}}, "states_at_the_fermi_level_per_eV_per_atom": 0.31, "mean_states_per_eV_per_atom_in_ranges_from_the_fermi_level": {"−1.5 to 0 eV": 0.33, "−0.3 to 0 eV": 0.28, "0 to 0.3 eV": 0.34, "0 to 1.5 eV": 0.38}, "shares_at_the_fermi_level_percent": {"Al 3p": 37, "Zn 3d": 1, "the rest": 63}, "states_at_the_fermi_level_per_eV_per_atom_of_its_element": {"Zn 3d": 0.009, "Al 3p": 0.28}}, "ground_state": {"method": "r²SCAN", "program": "our DFT code", "energy_above_hull_meV_per_atom": 90, "magnetic_order": "none"}, "notes_on_the_results": {"notes": ["Within 1.5 eV of the Fermi level the density of states, per eV and atom and averaged over about 0.1 eV, is highest (0.43) at +1.35 eV. Within 1.5 eV of the Fermi level it is lowest (0.27) at −0.15 eV.", "The rest of the states lies in shells that aren't named, such as most elements' outer s, or in no orbital, as between the atoms. At the Fermi level it is so large that the named shells are a poor description. Most metals' empty p shells aren't projected on, so their neighbours' counts and shares take in part of that weight."]}, "run_times": {"this_property": ["Our DFT code, r²SCAN single point with density of states (10 atoms, 252 k-points, 1,694-point k-mesh for the density of states): 17 s on 16 vCPUs (AMD EPYC)."]}}